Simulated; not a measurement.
{"formula": "UCo4Sn", "space_group": "F-43m", "property": "electric field gradients and quadrupole couplings", "method": {"name": "r²SCAN", "program": "dft", "known_error": "In our tests on 74 crystals, none a known magnet or with a U, 83 quadrupole couplings lay typically 10% from the measured ones, but small ones can be far off, and in four salts with nearly degenerate d orbitals Fe's Mössbauer splittings were mostly 1.6 to 3 times too large."}, "notes": ["The gradients are for atoms at rest. Vzz is the tensor's principal value of largest size. A coupling is the size of eQVzz/h, for the isotope's tabulated quadrupole moment Q (Stone, IAEA, INDC(NDS)-0833, 2021).", "Spin–orbit coupling is left out, which can move the gradients at and beside U and Sn. In our tests it moved some heavy elements' by next to nothing, and Bi's in Bi₂Se₃ by over half.", "The gradients are those of the magnetic state, whose order, uneven filling of the orbitals or slight distortion can give a site a gradient or an asymmetry that the structure's symmetry forbids. Where it makes a site's atoms differ, the largest is given. An NQR line leaves out the hyperfine field of that order, which would split it.", "The remaining notes are on the crystal's structure and ground state.", "r²SCAN puts the magnetic metals Cr, Fe and Co too low in energy beside many of their compounds, so one that has been made can seem unstable, most of all where that element is among its competing phases.", "A partly filled 5f shell has several states in r²SCAN, and a calculation can end in one that is up to 0.1 eV per atom above the lowest, with another gap and another ranking of the magnetic orders. In our tests, r²SCAN's volumes for metals with moments on uranium ran from 4% too small to 7% too large.", "DFT can miss strong correlation in the 5f bands of uranium, so the real states at the Fermi level may be quite different.", "r²SCAN can give a metal moments that are too large, or that the real one lacks, and can choose the wrong order."], "caution": "The crystal's structure or ground state is in some doubt; see the notes after the results.", "structure": {"cell": {"a": 7.051}, "sites": [["U", "4a", 0, 0, 0], ["Co", "16e", 0.6255, 0.6255, 0.6255], ["Sn", "4c", 0.25, 0.25, 0.25]], "relaxed_in": "r²SCAN", "starting_structure": "a calculated one from the Materials Project"}, "values": {"sites": {"U": {"Vzz_1e21_V_per_m2": 0.0}, "Co": {"Vzz_1e21_V_per_m2": -5.95, "asymmetry": 0.0, "Vzz_axis": "along ⟨111⟩", "isotope": "59Co", "quadrupole_coupling_size_MHz": 60.4, "highest_NQR_line_MHz": 12.9}, "Sn": {"Vzz_1e21_V_per_m2": 0.0}}}, "ground_state": {"method": "r²SCAN", "program": "dft", "energy_above_hull_meV_per_atom": 98, "magnetic_order": "ferrimagnetic"}, "notes_on_the_results": {"notes": ["Among the atoms of Co, Vzz lies along 4 different directions.", "By Löwdin's projections, Co's d orbitals hold 7.76 electrons, and dxy + dx²−y² − (dxz + dyz)/2 − dz² is +0.01, with z along the axis of Vzz. These counts move charge from anions to cations, so they compare only between sites with like neighbours, and to about 0.03 electron. A positive imbalance makes Vzz more positive, but uneven p orbitals, which aren't counted, often outweigh it.", "The remaining notes are on the crystal's structure and ground state.", "The ground state's moments on uranium are the spins alone, without the orbital moments that spin–orbit coupling brings. The real moments on uranium, and their order, may be quite different, and in many such metals they vanish."]}, "run_times": {"this_property": ["r²SCAN single point with electric field gradients (6 atoms, 17×17×17 k-mesh, spin-polarised): 43 s on 16 vCPUs (AMD EPYC).", "r²SCAN single point with electric field gradients (6 atoms, 13×13×13 k-mesh, spin-polarised): 1.8 min on 4 vCPUs (AMD EPYC).", "r²SCAN single point (6 atoms, 1,024 k-points, spin-polarised): 55 s on 4 vCPUs (AMD EPYC).", "Together these used 22 vCPU-minutes."]}}